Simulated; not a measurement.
{"formula": "GaTe", "space_group": "P6_3/mmc", "property": "core-level shift in X-ray photoemission", "of": {"line": "Te 3d", "reference": "NiTe₂, in space group 164"}, "method": {"name": "r²SCAN without spin–orbit coupling, with a core electron taken out of one atom in a supercell of 72 atoms, and the valence electrons relaxed (ΔSCF). Our own script subtracts the reference crystal's result", "program": "VASP 6.6.1, with our DFT code and pydefect 0.10.1 for a charged supercell's images", "known_error": "In our tests on 31 lines of mostly covalent crystals with a gap and no oxygen or halogen, it missed the measured shifts by 0.3 eV on average, usually too high, and by about 0.9 in diamond, AlN and ZnS, while in ionic oxides most shifts were about 1 eV too high."}, "notes": ["The hole leaves the supercell charged. The screening part includes a correction of +0.17 eV for its periodic images, with the electrons' permittivity of 6.9 to 9.2 that our DFT code gives in r²SCAN.", "Counted from the valence band's top, as the known error's measurements of such crystals are too, a shift tells as much of that top as of the atom's charge. Counted from the Fermi level, as most spectra are, the line would lie higher by up to that top's real distance from the conduction band. The top is r²SCAN's, whose error differs between kinds of state, so a small shift between two crystals with unlike tops may be the functional's.", "If the valence band's top is mainly of the p states of Te, spin–orbit coupling would raise it, and the shift with it, by tenths of an eV.", "A positive shift is a higher binding energy than the reference's. The initial-state part is from the level's depth in the ground state, and the screening part is positive where the hole is screened less well than in the reference. Satellites, vibrations and surfaces are left out.", "The level's depth is from the crystal's own cell, and the screening part from two runs of the supercell with the same settings, with the hole and without. There the hole's atom is a species of its own, and the others may have softer PAW files.", "The reference was calculated at its measured structure.", "The remaining notes are on the crystal's structure and ground state.", "Without spin–orbit coupling, a narrow gap in r²SCAN+rVV10 of a compound of Sb, Te, Hg or Tl can be too wide as well as too narrow."], "values": {"binding_energy_from_the_valence_band_top_eV": 573.1, "binding_energy_shift_eV": 0.48, "initial_state_part_eV": -0.43, "screening_part_eV": 0.9, "counted_from": "the valence band's top", "reference_counted_from": "the Fermi level"}, "structure": {"cell": {"a": 4.068, "c": 16.986}, "sites": [["Ga", "4f", "1/3", "2/3", 0.1786], ["Te", "4f", "1/3", "2/3", 0.6044]], "relaxed_in": "r²SCAN+rVV10", "starting_structure": "a calculated one from the Materials Project"}, "ground_state": {"method": "r²SCAN+rVV10", "program": "our DFT code", "energy_above_hull_meV_per_atom": 0, "magnetic_order": "none"}, "run_times": {"this_property": ["Our DFT code, r²SCAN DFPT permittivity and Born charges with their ground state (8 atoms, 243 k-points, 243-point k-mesh for the density and further k-points of its own for the field's response): 39 s on 16 vCPUs (AMD EPYC).", "pydefect, image-charge correction: 2 s on 4 vCPUs (AMD EPYC).", "Its runs, timed or not, include those on its reference."]}}